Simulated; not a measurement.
{"formula": "Ba4ZrOs3O12", "space_group": "R-3m", "property": "orbital make-up of the electronic states", "method": {"name": "r²SCAN, with Löwdin's projections of the states", "program": "our DFT code", "known_error": "In our tests on 61 crystals, our DFT code and VASP agreed within 0.05 eV on a centre and 1 point on a share nine times in ten, but another choice of orbitals often changes a share by 10 to 60% of itself, and typically moves a centre by 0.1 eV, or by 0.3 for an early metal's d and 0.7 for a metal's p."}, "notes": ["Our DFT code projects the states on free atoms' orbitals, made orthogonal by Löwdin's method, and our own script averages over energy, so counts and shares are approximate.", "A shell's centre is the mean energy of the middle 80% of its filled states, over all its element's atoms, and its marks are the means around their 10% and 90% points. Its count includes its share of the bonds, so a formally empty shell has one too.", "What a shell has below the lowest energy that is counted, as in the 2s bands of N, O and F, is left out, so its count can be short.", "Energies are from the valence-band top, and states are counted down to −12 eV, or −17 for Ba 5p. A shell may have gaps between its marks, so its centre is a mean and needn't be a level. Weight in a distant band can pull a mark far out, and the centre too.", "The shares of the highest filled and the lowest empty state are means over any states that are degenerate with them. Those within 0.3 eV can differ, since a flatter band nearby can outweigh that state.", "The rest of the states lies in shells that aren't named, such as most elements' outer s, or in no orbital, as between the atoms. Most metals' empty p shells aren't projected on, so their neighbours' counts and shares take in part of that weight.", "The empty d shell of Ba is projected on for the shares, and not for the counts.", "The d shell of Ba is wide enough to take in part of the neighbours' states, so its weight in the filled states can be too high.", "These states are calculated without spin–orbit coupling, which would split Ba 5p and Os 5d, and could mix or swap the make-up of the band edges.", "The remaining notes are on the crystal's structure and ground state.", "With spin–orbit coupling a gap in r²SCAN is usually too narrow, so it needn't be nearer the real one than the gap without.", "The magnetic orders were compared without spin–orbit coupling, which is strong on Os, and can change which is lowest.", "r²SCAN can choose the wrong magnetic order, or give one to a crystal that really has none."], "caution": "The crystal's structure or ground state is in some doubt; see the notes after the results.", "values": {"filled_shells": {"Ba 5p": {"electrons_per_atom": 5.9, "centre_eV": -12.99, "lower_mark_eV": -13.4, "upper_mark_eV": -11.9}, "Zr 4d": {"electrons_per_atom": 1.9, "centre_eV": -5.18, "lower_mark_eV": -7.3, "upper_mark_eV": -2.0}, "Os 5d": {"electrons_per_atom": 5.7, "centre_eV": -3.98, "lower_mark_eV": -7.3, "upper_mark_eV": -0.2}, "O 2p": {"electrons_per_atom": 5.0, "centre_eV": -4.65, "lower_mark_eV": -7.0, "upper_mark_eV": -2.5}}, "shares_within_0.3_eV_of_the_valence_band_top_percent": {"Os 5d": 69, "O 2p": 27, "Ba 5d": 2, "the rest": 2}, "shares_within_0.3_eV_of_the_conduction_band_bottom_percent": {"Os 5d": 62, "O 2p": 28, "Ba 5d": 4, "Zr 4d": 3, "the rest": 2}, "shares_of_the_highest_filled_state_percent": {"Os 5d": 66, "O 2p": 32, "Ba 5d": 2, "the rest": 1}, "shares_of_the_lowest_empty_state_percent": {"Os 5d": 57, "O 2p": 29, "Ba 5d": 7, "Zr 4d": 5, "the rest": 2}}, "structure": {"cell": {"a": 5.815, "c": 29.178}, "sites": [["Ba", "6c", 0, 0, 0.1296], ["Ba", "6c", 0, 0, 0.2862], ["Zr", "3a", 0, 0, 0], ["Os", "3b", 0, 0, 0.5], ["Os", "6c", 0, 0, 0.412], ["O", "18h", 0.1561, 0.8439, 0.4549], ["O", "18h", 0.1628, 0.8372, 0.6263]], "relaxed_in": "r²SCAN", "starting_structure": "a calculated one from the Open Quantum Materials Database"}, "ground_state": {"method": "r²SCAN", "program": "our DFT code", "energy_above_hull_meV_per_atom": 25, "magnetic_order": "antiferromagnetic"}, "notes_on_the_results": {"notes": ["The highest energy at which Ba 5p holds most of the states is −12.59 eV, and the next band begins 4.40 eV above that.", "The remaining notes are on the crystal's structure and ground state.", "Without a U, the gap in r²SCAN of a compound with moments on an open d shell can be several times too narrow.", "By the formula's charges, its Os has four 5d electrons, and in an octahedron spin–orbit coupling usually leaves such an ion with no moment (J = 0). So the real crystal may well have no moments on Os, and no order of them. In our tests K₂OsBr₆ and Ba₂YIrO₆ kept their moments even with the coupling, though both are really non-magnetic (Warzanowski et al., doi:10.1103/PhysRevB.108.125120, 2023; and Hammerath et al., arXiv:1707.06027, 2017)."]}, "run_times": {"this_property": ["Our DFT code, r²SCAN single point with density of states, 2 runs (20 atoms, 6×6×6 k-mesh, 11×11×11 k-mesh for the density of states, spin-polarised): 3.4 to 5.6 min each on 16 vCPUs (Intel Xeon).", "Of these, the runs added for the analysis of the shells (methods run: r²SCAN) used 89 vCPU-minutes.", "Of these, the runs added for the analysis of the band edges (methods run: r²SCAN) used 55 vCPU-minutes.", "A calculation may also rest on runs that weren't added for it."]}}